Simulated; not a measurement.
{"series": "recombinative desorption, as the cover of the other sites changes (reaction: H* + H* → H₂(g); crystal: Si; face: (001)-2×1; at facing atoms of two dimer rows (Si–H and Ge–H))", "what_changes": "the cover of the other sites", "about": "These values are gathered from the members' own records, and the series may have further members that aren't given here. A pair of members is compared in the methods that have both. The methods disagree on it if two put it in opposite orders, each by more than any stated margin, and it's otherwise too close to tell if one is within that margin. Signs are counted likewise. A percentage is null where the mean size is within the margin. Agreement between methods doesn't show that they're right.", "quantities": [{"quantity": "the barrier from the lowest earlier minimum on the surface to the saddle, in eV", "methods_and_checks": [{"for": ["H"], "about": "Plane-wave PAW DFT on slabs in the DFT code, with no zero-point terms. A learned potential proposed the structures, r²SCAN+rVV10 converged them, and any other method is a single point on those. This sort of step missed our check against measurements. Against 6 measured barriers to the desorption of H₂ from Si, Ge and diamond, and of HCl and HBr from Ge, with zero-point terms added and the lowest of our mechanisms for each, r²SCAN+rVV10 was off by 0.33 eV on average (15% of their mean size), and too high in 4. On the same structures the error was 0.34 eV (15%) in HSE06-D3(BJ), 0.43 eV (19%) in rev-vdW-DF2, 0.49 eV (21%) in RPBE. Of 8 differences over 0.3 eV between those cases, r²SCAN+rVV10 had the right sign in 8, and was off by 0.63 eV (39%) on average. Most of the references rest on desorption peaks with an assumed prefactor, and are uncertain by about 15%. The largest misses, on diamond, are each for one mechanism. RPBE has no dispersion term, so can put a state that dispersion binds, as it does a large adsorbed molecule, far too high. The methods' agreement is therefore also counted without it. A value “on a cluster” is a hybrid's on the slab, corrected to the named method on a cluster that is cut from it, and so isn't independent of that hybrid's."}, {"for": ["none"], "about": "Plane-wave PAW DFT on slabs in the DFT code, with no zero-point terms. A learned potential proposed the structures, r²SCAN+rVV10 converged them, and any other method is a single point on those. This sort of step missed our check against measurements. Against 6 measured barriers to the desorption of H₂ from Si, Ge and diamond, and of HCl and HBr from Ge, with zero-point terms added and the lowest of our mechanisms for each, r²SCAN+rVV10 was off by 0.33 eV on average (15% of their mean size), and too high in 4. On the same structures the error was 0.34 eV (15%) in HSE06-D3(BJ), 0.43 eV (19%) in rev-vdW-DF2, 0.49 eV (21%) in RPBE. Of 8 differences over 0.3 eV between those cases, r²SCAN+rVV10 had the right sign in 8, and was off by 0.63 eV (39%) on average. Most of the references rest on desorption peaks with an assumed prefactor, and are uncertain by about 15%. The largest misses, on diamond, are each for one mechanism. RPBE has no dispersion term, so can put a state that dispersion binds, as it does a large adsorbed molecule, far too high. The methods' agreement is therefore also counted without it."}], "members": [{"member": "H", "note": "Its own record lists a doubt.", "r²SCAN+rVV10": 2.34, "CCSD(T) on a cluster": 2.68, "HSE06-D3(BJ)": 2.36, "rev-vdW-DF2": 2.03, "RPBE": 2.11, "ωB97M-V on a cluster": 2.98}, {"member": "none", "note": "Its own record lists a doubt. In one of its states a bare dimer is flat, and the methods disagree on what that costs.", "r²SCAN+rVV10": 2.26, "HSE06-D3(BJ)": 2.28, "rev-vdW-DF2": 1.95, "RPBE": 2.03}], "agreement": {"margin": 0.03, "all methods but CCSD(T) on a cluster and RPBE and ωB97M-V on a cluster": {"on_each_member's_sign": {"agree": 2, "disagree": 0}, "on_each_pair's_order": {"agree": 1, "disagree": 0}}, "all methods": {"on_each_member's_sign": {"agree": 2, "disagree": 0}, "on_each_pair's_order": {"agree": 1, "disagree": 0}}, "HSE06-D3(BJ) against r²SCAN+rVV10": {"on_each_member's_sign": {"agree": 2, "disagree": 0}, "on_each_pair's_order": {"agree": 1, "disagree": 0}, "mean_difference": 0.02, "mean_absolute_difference_as_percent_of_the_mean_size": 0.9, "mean_absolute_difference_in_changes_between_members_as_percent_of_their_mean_size": 0.0}, "rev-vdW-DF2 against r²SCAN+rVV10": {"on_each_member's_sign": {"agree": 2, "disagree": 0}, "on_each_pair's_order": {"agree": 1, "disagree": 0}, "mean_difference": -0.31, "mean_absolute_difference_as_percent_of_the_mean_size": 13.5, "mean_absolute_difference_in_changes_between_members_as_percent_of_their_mean_size": 0.0}, "RPBE against r²SCAN+rVV10": {"on_each_member's_sign": {"agree": 2, "disagree": 0}, "on_each_pair's_order": {"agree": 1, "disagree": 0}, "mean_difference": -0.23, "mean_absolute_difference_as_percent_of_the_mean_size": 10.0, "mean_absolute_difference_in_changes_between_members_as_percent_of_their_mean_size": 0.0}}}, {"quantity": "the largest rise on the whole way from the reactants to the products, any desorption included, in eV", "methods_and_checks": [{"for": ["H"], "about": "Plane-wave PAW DFT on slabs in the DFT code, with no zero-point terms. A learned potential proposed the structures, r²SCAN+rVV10 converged them, and any other method is a single point on those. This sort of step missed our check against measurements. Against 6 measured barriers to the desorption of H₂ from Si, Ge and diamond, and of HCl and HBr from Ge, with zero-point terms added and the lowest of our mechanisms for each, r²SCAN+rVV10 was off by 0.33 eV on average (15% of their mean size), and too high in 4. On the same structures the error was 0.34 eV (15%) in HSE06-D3(BJ), 0.43 eV (19%) in rev-vdW-DF2, 0.49 eV (21%) in RPBE. Of 8 differences over 0.3 eV between those cases, r²SCAN+rVV10 had the right sign in 8, and was off by 0.63 eV (39%) on average. Most of the references rest on desorption peaks with an assumed prefactor, and are uncertain by about 15%. The largest misses, on diamond, are each for one mechanism. RPBE has no dispersion term, so can put a state that dispersion binds, as it does a large adsorbed molecule, far too high. The methods' agreement is therefore also counted without it. A value “on a cluster” is a hybrid's on the slab, corrected to the named method on a cluster that is cut from it, and so isn't independent of that hybrid's."}, {"for": ["none"], "about": "Plane-wave PAW DFT on slabs in the DFT code, with no zero-point terms. A learned potential proposed the structures, r²SCAN+rVV10 converged them, and any other method is a single point on those. This sort of step missed our check against measurements. Against 6 measured barriers to the desorption of H₂ from Si, Ge and diamond, and of HCl and HBr from Ge, with zero-point terms added and the lowest of our mechanisms for each, r²SCAN+rVV10 was off by 0.33 eV on average (15% of their mean size), and too high in 4. On the same structures the error was 0.34 eV (15%) in HSE06-D3(BJ), 0.43 eV (19%) in rev-vdW-DF2, 0.49 eV (21%) in RPBE. Of 8 differences over 0.3 eV between those cases, r²SCAN+rVV10 had the right sign in 8, and was off by 0.63 eV (39%) on average. Most of the references rest on desorption peaks with an assumed prefactor, and are uncertain by about 15%. The largest misses, on diamond, are each for one mechanism. RPBE has no dispersion term, so can put a state that dispersion binds, as it does a large adsorbed molecule, far too high. The methods' agreement is therefore also counted without it."}], "members": [{"member": "H", "note": "Its own record lists a doubt.", "r²SCAN+rVV10": 2.34, "CCSD(T) on a cluster": 2.68, "HSE06-D3(BJ)": 2.36, "rev-vdW-DF2": 2.03, "RPBE": 2.11, "ωB97M-V on a cluster": 2.98}, {"member": "none", "note": "Its own record lists a doubt. In one of its states a bare dimer is flat, and the methods disagree on what that costs.", "r²SCAN+rVV10": 2.26, "HSE06-D3(BJ)": 2.28, "rev-vdW-DF2": 1.95, "RPBE": 2.03}], "agreement": {"margin": 0.03, "all methods but CCSD(T) on a cluster and RPBE and ωB97M-V on a cluster": {"on_each_member's_sign": {"agree": 2, "disagree": 0}, "on_each_pair's_order": {"agree": 1, "disagree": 0}}, "all methods": {"on_each_member's_sign": {"agree": 2, "disagree": 0}, "on_each_pair's_order": {"agree": 1, "disagree": 0}}, "HSE06-D3(BJ) against r²SCAN+rVV10": {"on_each_member's_sign": {"agree": 2, "disagree": 0}, "on_each_pair's_order": {"agree": 1, "disagree": 0}, "mean_difference": 0.02, "mean_absolute_difference_as_percent_of_the_mean_size": 0.9, "mean_absolute_difference_in_changes_between_members_as_percent_of_their_mean_size": 0.0}, "rev-vdW-DF2 against r²SCAN+rVV10": {"on_each_member's_sign": {"agree": 2, "disagree": 0}, "on_each_pair's_order": {"agree": 1, "disagree": 0}, "mean_difference": -0.31, "mean_absolute_difference_as_percent_of_the_mean_size": 13.5, "mean_absolute_difference_in_changes_between_members_as_percent_of_their_mean_size": 0.0}, "RPBE against r²SCAN+rVV10": {"on_each_member's_sign": {"agree": 2, "disagree": 0}, "on_each_pair's_order": {"agree": 1, "disagree": 0}, "mean_difference": -0.23, "mean_absolute_difference_as_percent_of_the_mean_size": 10.0, "mean_absolute_difference_in_changes_between_members_as_percent_of_their_mean_size": 0.0}}}, {"quantity": "the reaction energy, in eV", "methods_and_checks": [{"for": ["H"], "about": "Plane-wave PAW DFT on slabs in the DFT code, with no zero-point terms. A learned potential proposed the structures, r²SCAN+rVV10 converged them, and any other method is a single point on those. This sort of step missed our check against measurements. Against 6 measured barriers to the desorption of H₂ from Si, Ge and diamond, and of HCl and HBr from Ge, with zero-point terms added and the lowest of our mechanisms for each, r²SCAN+rVV10 was off by 0.33 eV on average (15% of their mean size), and too high in 4. On the same structures the error was 0.34 eV (15%) in HSE06-D3(BJ), 0.43 eV (19%) in rev-vdW-DF2, 0.49 eV (21%) in RPBE. Of 8 differences over 0.3 eV between those cases, r²SCAN+rVV10 had the right sign in 8, and was off by 0.63 eV (39%) on average. Most of the references rest on desorption peaks with an assumed prefactor, and are uncertain by about 15%. The largest misses, on diamond, are each for one mechanism. RPBE has no dispersion term, so can put a state that dispersion binds, as it does a large adsorbed molecule, far too high. The methods' agreement is therefore also counted without it. A value “on a cluster” is a hybrid's on the slab, corrected to the named method on a cluster that is cut from it, and so isn't independent of that hybrid's."}, {"for": ["none"], "about": "Plane-wave PAW DFT on slabs in the DFT code, with no zero-point terms. A learned potential proposed the structures, r²SCAN+rVV10 converged them, and any other method is a single point on those. This sort of step missed our check against measurements. Against 6 measured barriers to the desorption of H₂ from Si, Ge and diamond, and of HCl and HBr from Ge, with zero-point terms added and the lowest of our mechanisms for each, r²SCAN+rVV10 was off by 0.33 eV on average (15% of their mean size), and too high in 4. On the same structures the error was 0.34 eV (15%) in HSE06-D3(BJ), 0.43 eV (19%) in rev-vdW-DF2, 0.49 eV (21%) in RPBE. Of 8 differences over 0.3 eV between those cases, r²SCAN+rVV10 had the right sign in 8, and was off by 0.63 eV (39%) on average. Most of the references rest on desorption peaks with an assumed prefactor, and are uncertain by about 15%. The largest misses, on diamond, are each for one mechanism. RPBE has no dispersion term, so can put a state that dispersion binds, as it does a large adsorbed molecule, far too high. The methods' agreement is therefore also counted without it."}], "members": [{"member": "H", "note": "Its own record lists a doubt.", "r²SCAN+rVV10": 2.06, "HSE06-D3(BJ)": 2.09, "rev-vdW-DF2": 1.97, "RPBE": 1.81}, {"member": "none", "note": "Its own record lists a doubt. In one of its states a bare dimer is flat, and the methods disagree on what that costs.", "r²SCAN+rVV10": 1.48, "HSE06-D3(BJ)": 1.37, "rev-vdW-DF2": 0.94, "RPBE": 0.79}], "agreement": {"margin": 0.03, "all methods but RPBE": {"on_each_member's_sign": {"agree": 2, "disagree": 0}, "on_each_pair's_order": {"agree": 1, "disagree": 0}}, "all methods": {"on_each_member's_sign": {"agree": 2, "disagree": 0}, "on_each_pair's_order": {"agree": 1, "disagree": 0}}, "HSE06-D3(BJ) against r²SCAN+rVV10": {"on_each_member's_sign": {"agree": 2, "disagree": 0}, "on_each_pair's_order": {"agree": 1, "disagree": 0}, "mean_difference": -0.04, "mean_absolute_difference_as_percent_of_the_mean_size": 4.0, "mean_absolute_difference_in_changes_between_members_as_percent_of_their_mean_size": 24.1}, "rev-vdW-DF2 against r²SCAN+rVV10": {"on_each_member's_sign": {"agree": 2, "disagree": 0}, "on_each_pair's_order": {"agree": 1, "disagree": 0}, "mean_difference": -0.315, "mean_absolute_difference_as_percent_of_the_mean_size": 17.8, "mean_absolute_difference_in_changes_between_members_as_percent_of_their_mean_size": 77.6}, "RPBE against r²SCAN+rVV10": {"on_each_member's_sign": {"agree": 2, "disagree": 0}, "on_each_pair's_order": {"agree": 1, "disagree": 0}, "mean_difference": -0.47, "mean_absolute_difference_as_percent_of_the_mean_size": 26.6, "mean_absolute_difference_in_changes_between_members_as_percent_of_their_mean_size": 75.9}}}]}